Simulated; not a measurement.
{"formula": "TiZnGaAl", "space_group": "Pmmm", "property": "plasma frequency and Fermi velocity", "method": {"name": "r²SCAN", "program": "The DFT code and BoltzTraP2 26.3.1", "known_error": "In our tests on 28 metals, its plasma frequencies missed the measured ones by 13% in the median and were mostly too high, most of all in the magnets Fe and FeSn, at 1.7 and 2.6 times the measured."}, "notes": ["BoltzTraP2 interpolated the bands from 559 irreducible k-points. The sums over the Fermi surface are at 300 K, without spin–orbit coupling. The plasma frequency is Drude's, unscreened. All electrons are taken to have one mean free path λ, which isn't calculated. Correlations that make electrons heavier are left out."], "structure": {"cell": {"a": 3.865, "b": 3.907, "c": 3.944}, "sites": [["Ti", "1a", 0, 0, 0], ["Zn", "1g", 0, 0.5, 0.5], ["Ga", "1f", 0.5, 0.5, 0], ["Al", "1d", 0.5, 0, 0.5]], "relaxed_in": "r²SCAN", "starting_structure": "a calculated one from the Alexandria database"}, "values": {"plasma_frequency_eV": 5.22, "rms_fermi_velocity_1e5_m_per_s": 7.46, "resistivity_times_mean_free_path_1e-16_ohm_m2": 14.4, "lowest_plasma_frequency_eV": 5.11, "highest_plasma_frequency_eV": 5.39, "resistivity_times_mean_free_path_along_best_axis_1e-16_ohm_m2": 13.9, "resistivity_times_mean_free_path_along_worst_axis_1e-16_ohm_m2": 14.9}, "ground_state": {"method": "r²SCAN", "program": "dft", "energy_above_hull_meV_per_atom": 0, "magnetic_order": "none"}, "notes_on_the_results": {"notes": ["The plasma frequency is 5.39 eV along a, 5.15 along c and 5.11 along b, with a root mean square of 5.22. On their own k-mesh, these sums have 0.28 states per eV and atom at the Fermi level.", "The resistivity times λ is 13.9 × 10⁻¹⁶ Ω m² along a, 14.5 along c and 14.9 along b, with a harmonic mean of 14.4."]}, "run_times": {"this_property": ["r²SCAN single point with band energies, 3 runs (4 atoms, 686 k-points): from 13 s (bands at 219 k-points) to 18 s (bands at 320 k-points) on 4 vCPUs (AMD EPYC), summing to 46 s.", "BoltzTraP2, band interpolation and Boltzmann transport, 2 runs (4 atoms): 9 s (2 bands, 219 irreducible k-points) and 13 s (3 bands, 559 irreducible k-points) on 4 vCPUs (AMD EPYC).", "Together these used 4.5 vCPU-minutes."]}}